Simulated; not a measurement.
{"material": "amorphous SiO₂/largely crystalline HfO₂ with an oxide layer of 50% Lu and 50% Mo", "family": "dipole layers between amorphous silica and largely crystalline hafnia", "design": {"dopant": "Lu", "codopant": "Mo", "share": 50}, "added_cations_1e14_per_cm2": {"Lu": 3.63, "Mo": 3.63}, "method": "Learned potentials made this structure. NEP89 quenched the two films, and PET-MAD relaxed them, and then, with every mass set to 25 u, melted the middle of the stack at 5000 K, held it at 3200 K for 4.5 ps, cooled it to 1400 K in 9 ps and then to 100 K, and relaxed it. r²SCAN at 500 eV (PAW, Γ point, dipole correction) then relaxed it for up to 12 steps, towards 0.12 eV/Å. Atoms tagged 0 stayed where the potentials put them, and those tagged 2 moved as one body. The undoped stacks' and crystalline oxides' values were calculated beforehand in the DFT code, with the same PAW files. A threshold shift is the vacuum step of a blank, which is the same stack with a layer of HfO₂, less this stack's.", "check_against_measurements": "This method missed its check: for six elements, differences between mean shifts were 0.32 V off, where 0.25 was allowed and predicting no change gives 0.44. That supports a large change's direction, and not its size. The other quantities are unchecked. No measured shift was compared for Lu. No measured shift was compared for Mo.", "limits": "There is no silicon channel, gate metal or fixed charge, and the layer was put at the interface by hand. The potentials have no explicit long-range electrostatics. PET-MAD's energies favour large dipoles more than r²SCAN's do, so it probably exaggerates differences between layers. The slab's free faces can set its gap. The melt's height is fixed by an assumed volume for each oxide, which the added thickness mostly repeats.", "note": "This is one small glass. Its step scatters from glass to glass by 0.6 to 1.2 V, depending on the layer, so only the mean of many is a prediction. A state's shares are as the DFT code divides it among the atoms, and another division would give other shares.", "zero_of_the_shifts": "The blank only adds HfO₂ to HfO₂, which should shift nothing, yet its vacuum step lies 0.26 ± 0.05 V from that of the stack with no layer, for an unknown cause. So the zero of these shifts is unsure by about that much, and those from the blank were mostly more negative than the measured ones. This layer's mean shift is negative from the blank and positive from the stack with no layer, so the calculation doesn't show which way it moves a threshold.", "threshold_shift_of_all_cells_V": {"mean": -0.122, "standard_error": 0.081, "cells": 127, "mean_from_the_stack_with_no_layer": 0.147}, "r2SCAN": {"vacuum_step_hafnia_less_silica_eV": -0.9, "slab_gap_eV": 2.123, "highest_filled_state_shares": {"O": 0.96, "Si": 0.0, "Hf": 0.04, "Lu": 0.0, "Mo": 0.0}, "lowest_empty_state_shares": {"O": 0.37, "Si": 0.0, "Hf": 0.02, "Lu": 0.01, "Mo": 0.6}, "threshold_shift_V": -0.117, "largest_force_left_eV_per_angstrom": 0.102, "dopants": {"Lu": {"effective_coordination_number": 5.29, "oxygen_bond_angstrom": 2.222, "share_of_its_oxygens_on_Si": 0.57, "share_of_its_oxygens_on_Hf": 0.14}, "Mo": {"effective_coordination_number": 4.01, "oxygen_bond_angstrom": 1.791, "share_of_its_oxygens_on_Si": 0.06, "share_of_its_oxygens_on_Hf": 0.41}}, "Si_O_Si_bridges": 41, "oxygens_on_one_Si": 14, "O_O_bonds": 0}, "structure_from_the_learned_potentials": {"cell_angstrom": [10.5, 10.5, 30.0], "elements": "O Si O O O Si Si Si Si O O Si O O O O Si O O O O O O Si O Si O O O O O Si O O O O Si O O Si O O Si O Si Si O O O Si Si Si Si O Si Si O Si O O O Si Si O O O O O O O O O O Hf O O O Hf Hf Hf O O O Hf O O O O Hf Hf Hf Hf O Hf Hf O O O O O Hf Hf O O O Hf Hf Hf O O O O O O O Hf O O O O O O O Hf O O Hf Hf Hf O O Hf O O O O Hf O O O O O O Hf O Lu O O Lu O O Mo Mo O O O O O O Mo O Lu O O O O Mo Lu O O", "tags": "10011101111111000001100011010111011110101011100001010001110100000111000122221112212121111111212211222121222122221112111221121212211122112211221211111111111111111111111111", "positions_angstrom": [[7.401, 8.546, 11.346], [4.524, 10.298, 5.836], [1.972, 4.996, 6.382], [3.266, 10.417, 9.854], [2.225, 5.925, 10.664], [4.893, 9.956, 13.66], [3.104, 3.962, 6.952], [0.69, 5.877, 11.204], [5.867, 7.963, 15.74], [1.136, 9.076, 9.662], [5.187, 4.207, 13.879], [1.819, 10.259, 10.572], [5.049, 9.614, 12.109], [8.703, 2.649, 10.505], [4.598, 0.019, 7.474], [3.506, 0.895, 5.173], [0.924, 6.164, 6.847], [7.426, 4.479, 6.229], [9.435, 8.549, 8.546], [10.315, 3.336, 13.438], [7.323, 7.959, 16.362], [1.912, 10.171, 6.778], [0.801, 6.593, 8.416], [9.848, 1.529, 6.18], [5.017, 1.061, 14.041], [5.158, 5.833, 13.753], [3.828, 8.836, 5.612], [4.805, 8.414, 16.902], [4.62, 3.964, 6.285], [0.161, 4.007, 15.987], [4.832, 5.808, 10.053], [0.186, 7.873, 9.247], [3.237, 8.404, 8.13], [6.866, 0.662, 11.102], [2.832, 4.912, 15.527], [6.392, 3.772, 11.105], [6.254, 9.617, 10.993], [7.57, 10.186, 7.429], [9.326, 0.788, 12.281], [2.565, 8.672, 6.656], [1.189, 1.219, 10.718], [9.697, 3.078, 6.587], [8.445, 1.095, 10.991], [3.922, 6.604, 13.128], [5.437, 4.268, 9.924], [2.15, 1.126, 6.056], [9.974, 0.565, 7.493], [9.91, 5.659, 6.463], [6.497, 2.114, 6.816], [3.36, 5.056, 9.954], [7.138, 0.727, 6.246], [4.941, 9.433, 18.17], [8.919, 4.444, 6.935], [8.658, 4.427, 8.553], [4.135, 9.626, 8.759], [9.113, 4.142, 10.106], [5.515, 9.273, 9.571], [7.196, 4.621, 12.188], [6.092, 4.233, 8.431], [1.752, 9.695, 12.124], [2.488, 2.455, 6.952], [8.942, 10.105, 8.311], [6.124, 3.7, 6.888], [1.508, 7.546, 6.173], [8.492, 1.073, 5.401], [8.414, 5.206, 11.243], [8.927, 0.17, 9.776], [10.187, 7.096, 10.603], [3.309, 4.565, 8.417], [6.03, 0.002, 5.3], [0.724, 1.404, 5.323], [3.99, 3.613, 10.473], [3.562, 2.692, 23.009], [5.312, 3.809, 23.291], [0.065, 5.219, 22.809], [5.305, 5.18, 24.76], [0.562, 6.575, 20.3], [5.033, 2.514, 18.363], [7.094, 4.336, 20.341], [7.065, 1.226, 24.4], [7.062, 10.469, 22.818], [4.122, 4.187, 18.737], [1.811, 10.43, 24.772], [3.496, 4.616, 20.538], [7.059, 7.943, 23.001], [1.812, 9.172, 21.159], [9.834, 9.178, 16.429], [9.129, 1.23, 21.052], [9.169, 6.988, 20.47], [3.452, 0.113, 20.72], [8.21, 1.939, 18.005], [8.264, 8.958, 17.752], [3.55, 5.22, 22.809], [6.216, 2.632, 14.6], [8.815, 3.808, 23.293], [8.808, 5.182, 24.76], [7.389, 6.182, 20.174], [5.324, 3.949, 21.176], [8.817, 10.43, 24.77], [5.312, 10.431, 24.773], [5.309, 9.061, 23.3], [7.235, 0.0, 20.6], [3.559, 10.468, 22.816], [2.634, 2.544, 17.08], [0.064, 2.693, 23.011], [3.555, 6.471, 24.394], [1.812, 3.81, 23.297], [10.497, 2.74, 20.594], [0.064, 10.47, 22.812], [0.058, 7.944, 23.004], [5.316, 2.373, 24.82], [1.804, 7.623, 24.824], [8.892, 3.959, 21.122], [3.449, 6.498, 20.208], [5.344, 9.899, 21.168], [3.563, 1.223, 24.4], [1.851, 7.324, 17.637], [8.785, 0.041, 18.998], [1.33, 1.17, 20.471], [1.815, 2.372, 24.827], [5.31, 7.62, 24.822], [3.675, 9.219, 19.188], [7.696, 3.611, 13.345], [7.057, 6.473, 24.389], [9.844, 2.701, 18.699], [7.055, 5.219, 22.805], [2.025, 7.702, 19.646], [8.81, 9.061, 23.296], [0.064, 1.222, 24.4], [10.333, 0.784, 14.773], [2.086, 10.148, 16.696], [10.488, 10.222, 20.454], [7.066, 2.694, 23.006], [8.805, 7.623, 24.821], [1.318, 8.031, 15.151], [3.984, 1.746, 19.9], [1.808, 9.061, 23.297], [3.558, 7.944, 23.01], [6.697, 1.502, 19.424], [0.686, 9.237, 18.826], [1.809, 5.181, 24.771], [8.813, 2.373, 24.827], [8.805, 8.929, 21.112], [0.058, 6.475, 24.394], [8.964, 5.683, 14.334], [2.296, 7.91, 13.279], [8.024, 0.378, 16.581], [7.558, 0.997, 14.154], [3.604, 0.871, 15.786], [5.952, 9.073, 14.536], [3.44, 9.634, 14.29], [9.278, 4.021, 14.67], [1.947, 3.502, 15.764], [5.53, 6.497, 15.184], [0.155, 4.486, 10.519], [5.254, 2.534, 16.294], [8.077, 3.105, 15.804], [6.45, 9.284, 18.841], [0.662, 6.404, 12.71], [8.797, 10.463, 14.837], [2.251, 2.298, 14.446], [0.774, 1.301, 12.736], [6.977, 3.606, 18.441], [9.108, 7.472, 18.641], [4.778, 0.437, 17.568], [6.599, 6.02, 12.795], [1.101, 8.716, 16.764], [8.644, 7.376, 12.439], [8.876, 8.942, 13.914], [1.712, 3.812, 21.101]]}, "structure_after_r2SCAN": {"cell_angstrom": [10.5, 10.5, 30.0], "elements": "O Si O O O Si Si Si Si O O Si O O O O Si O O O O O O Si O Si O O O O O Si O O O O Si O O Si O O Si O Si Si O O O Si Si Si Si O Si Si O Si O O O Si Si O O O O O O O O O O Hf O O O Hf Hf Hf O O O Hf O O O O Hf Hf Hf Hf O Hf Hf O O O O O Hf Hf O O O Hf Hf Hf O O O O O O O Hf O O O O O O O Hf O O Hf Hf Hf O O Hf O O O O Hf O O O O O O Hf O Lu O O Lu O O Mo Mo O O O O O O Mo O Lu O O O O Mo Lu O O", "tags": "10011101111111000001100011010111011110101011100001010001110100000111000122221112212121111111212211222121222122221112111221121212211122112211221211111111111111111111111111", "positions_angstrom": [[7.392, 8.416, 11.326], [4.524, 10.298, 5.836], [1.972, 4.996, 6.382], [3.255, 10.391, 9.861], [2.195, 5.858, 10.667], [4.902, 9.688, 13.698], [3.104, 3.962, 6.952], [0.647, 5.785, 11.173], [5.826, 7.66, 15.766], [1.138, 8.997, 9.699], [5.159, 3.928, 13.916], [1.836, 10.156, 10.62], [5.062, 9.417, 12.134], [8.642, 2.569, 10.449], [4.598, 0.019, 7.474], [3.506, 0.895, 5.173], [0.924, 6.164, 6.847], [7.426, 4.479, 6.229], [9.435, 8.549, 8.546], [10.338, 3.136, 13.531], [7.288, 7.625, 16.381], [1.912, 10.171, 6.778], [0.801, 6.593, 8.416], [9.848, 1.529, 6.18], [5.019, 0.775, 14.122], [5.102, 5.55, 13.783], [3.828, 8.836, 5.612], [4.759, 8.118, 16.91], [4.62, 3.964, 6.285], [0.073, 3.692, 16.112], [4.829, 5.751, 10.097], [0.154, 7.836, 9.261], [3.237, 8.404, 8.13], [6.84, 0.546, 11.125], [2.741, 4.548, 15.551], [6.36, 3.642, 11.093], [6.247, 9.5, 10.997], [7.57, 10.186, 7.429], [9.276, 0.761, 12.287], [2.565, 8.672, 6.656], [1.175, 1.092, 10.814], [9.697, 3.078, 6.587], [8.404, 1.028, 10.997], [3.868, 6.305, 13.129], [5.43, 4.21, 9.927], [2.15, 1.126, 6.056], [9.974, 0.565, 7.493], [9.91, 5.659, 6.463], [6.497, 2.114, 6.816], [3.358, 5.013, 9.965], [7.138, 0.727, 6.246], [4.883, 9.099, 18.203], [8.919, 4.444, 6.935], [8.658, 4.427, 8.553], [4.135, 9.626, 8.759], [9.083, 4.058, 10.093], [5.501, 9.223, 9.566], [7.181, 4.403, 12.227], [6.092, 4.233, 8.431], [1.788, 9.521, 12.144], [2.488, 2.455, 6.952], [8.942, 10.105, 8.311], [6.124, 3.7, 6.888], [1.508, 7.546, 6.173], [8.492, 1.073, 5.401], [8.387, 5.055, 11.289], [8.915, 0.119, 9.788], [10.14, 7.005, 10.58], [3.309, 4.565, 8.417], [6.03, 0.002, 5.3], [0.724, 1.404, 5.323], [3.972, 3.555, 10.446], [3.478, 2.264, 23.07], [5.228, 3.381, 23.352], [-0.019, 4.791, 22.87], [5.221, 4.752, 24.82], [0.516, 6.158, 20.285], [4.975, 2.158, 18.45], [7.014, 3.968, 20.476], [6.981, 0.798, 24.461], [6.978, 10.042, 22.879], [4.0, 3.794, 18.818], [1.727, 10.002, 24.833], [3.4, 4.253, 20.617], [6.975, 7.515, 23.062], [1.734, 8.745, 21.201], [9.785, 8.848, 16.491], [9.071, 0.814, 21.114], [9.129, 6.567, 20.532], [3.374, -0.299, 20.78], [8.142, 1.538, 18.143], [8.229, 8.562, 17.81], [3.466, 4.792, 22.87], [6.202, 2.37, 14.678], [8.732, 3.38, 23.354], [8.725, 4.755, 24.821], [7.33, 5.799, 20.262], [5.222, 3.555, 21.241], [8.733, 10.002, 24.831], [5.228, 10.003, 24.834], [5.226, 8.633, 23.361], [7.144, -0.438, 20.667], [3.475, 10.04, 22.877], [2.564, 2.218, 17.123], [-0.02, 2.265, 23.072], [3.472, 6.043, 24.455], [1.728, 3.382, 23.358], [10.432, 2.33, 20.679], [-0.02, 10.043, 22.873], [-0.026, 7.517, 23.065], [5.232, 1.945, 24.881], [1.72, 7.195, 24.885], [8.821, 3.555, 21.192], [3.385, 6.135, 20.279], [5.262, 9.467, 21.231], [3.479, 0.796, 24.461], [1.831, 6.991, 17.631], [8.718, -0.359, 19.064], [1.254, 0.755, 20.539], [1.731, 1.945, 24.888], [5.226, 7.193, 24.883], [3.616, 8.857, 19.212], [7.685, 3.362, 13.352], [6.973, 6.046, 24.45], [9.786, 2.301, 18.783], [6.971, 4.791, 22.866], [1.965, 7.31, 19.656], [8.726, 8.633, 23.357], [-0.02, 0.794, 24.461], [10.256, 0.482, 14.831], [2.056, 9.828, 16.731], [10.416, 9.812, 20.51], [6.982, 2.266, 23.067], [8.722, 7.195, 24.882], [1.273, 7.764, 15.156], [3.931, 1.317, 19.96], [1.724, 8.633, 23.358], [3.474, 7.516, 23.071], [6.627, 1.089, 19.535], [0.619, 8.856, 18.849], [1.725, 4.753, 24.832], [8.729, 1.946, 24.888], [8.74, 8.506, 21.171], [-0.026, 6.047, 24.455], [8.932, 5.434, 14.44], [2.283, 7.692, 13.291], [7.945, 0.04, 16.662], [7.548, 0.715, 14.212], [3.566, 0.576, 15.825], [5.945, 8.765, 14.554], [3.449, 9.338, 14.318], [9.24, 3.772, 14.744], [1.843, 3.154, 15.818], [5.427, 6.208, 15.224], [0.128, 4.399, 10.478], [5.227, 2.23, 16.363], [8.008, 2.843, 15.824], [6.386, 8.91, 18.874], [0.576, 6.257, 12.693], [8.728, 10.151, 14.941], [2.198, 1.945, 14.506], [0.727, 1.112, 12.83], [6.901, 3.209, 18.578], [9.017, 7.062, 18.708], [4.729, 0.11, 17.616], [6.558, 5.782, 12.858], [1.067, 8.396, 16.796], [8.579, 7.176, 12.427], [8.828, 8.679, 13.943], [1.637, 3.404, 21.171]]}, "run_times": ["melt and quench of 2 cells with the learned potential PET-MAD, 64 runs (170 atoms): 2,502 to 6,261 s each on 4 vCPUs (AMD EPYC, Intel Xeon).", "r²SCAN relaxation, 128 runs (170 atoms): 121 to 1,230 s each on 16 vCPUs (AMD EPYC, Intel Xeon).", "HSE06 single point, 4 runs (170 atoms): 420 to 879 s each on 16 vCPUs (AMD EPYC)."]}